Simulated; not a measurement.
{"formula": "LiBiF6", "space_group": "R-3", "property": "electronic permittivity and Born charges", "method": {"name": "HSE06 perturbation theory, with the ions held, on the structure from r²SCAN", "program": "dft", "known_error": "In our tests of HSE06 on 19 crystals without moments, the electronic permittivity was typically 2% from the measured one, and at worst 35% too low."}, "notes": ["The indices and the reflectance, at normal incidence, hold well below the gap and above the vibrations, and the polarisability is by Clausius and Mossotti's relation. A single permittivity is a mean over directions, and the single index and the reflectance follow from the mean electronic permittivity. The principal indices are listed lowest first, and the birefringence is their spread.", "Tensors have x along a and y in the plane of a and b, and a Born tensor is that of the atom at its site's listed position, with a row for each direction of the field.", "The structure's stability wasn't tested in HSE06.", "The values leave out spin–orbit coupling.", "The remaining notes are on the crystal's structure and ground state.", "The gap of a halide in r²SCAN is typically 25 to 35% too narrow, by our tests."], "structure": {"cell": {"a": 5.113, "c": 14.006}, "sites": [["Li", "3a", 0, 0, 0], ["Bi", "3b", 0, 0, 0.5], ["F", "18f", 0.0001, 0.3627, 0.7505]], "relaxed_in": "r²SCAN", "starting_structure": "a calculated one from the Materials Project"}, "values": {"electronic_permittivity": 2.24, "refractive_index": 1.5, "principal_refractive_indices": [1.496, 1.498, 1.498], "birefringence": 0.001, "reflectance_below_the_gap": 0.04, "electronic_polarisability_Å3_per_formula_unit": 7.39, "electronic_permittivity_tensor": [[2.24, 0, 0], [0, 2.24, 0], [0, 0, 2.24]], "born_charges_e": [{"site": "Li", "mean": 1.29, "tensor": [[1.23, 0.24, 0], [-0.24, 1.23, 0], [0, 0, 1.4]]}, {"site": "Bi", "mean": 4.07, "tensor": [[4.13, -0.1, 0], [0.1, 4.13, 0], [0, 0, 3.95]]}, {"site": "F", "mean": -0.89, "tensor": [[-1.08, -0.14, 0.34], [-0.09, -0.71, 0.11], [0.32, 0.12, -0.89]]}]}, "ground_state": {"method": "r²SCAN", "program": "dft", "energy_above_hull_meV_per_atom": 0, "magnetic_order": "none"}, "run_times": {"this_property": ["HSE06 single point (8 atoms, 25 k-points): 7 s on 16 vCPUs (AMD EPYC).", "HSE06 DFPT permittivity and Born charges with their ground state (8 atoms, 25 k-points, 72-point k-mesh for the field's response in a reduced basis, 256-point k-mesh for the sum of the electric susceptibility, 3×3×3 k-mesh for the exact exchange in that response): 7.7 min on 32 vCPUs (AMD EPYC).", "Together these used 4.1 vCPU-hours."]}}